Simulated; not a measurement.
{"formula": "Cd(NH3)2I2", "space_group": "C2/m", "property": "spin–orbit splittings at the band edges", "method": {"name": "r²SCAN with spin–orbit coupling", "program": "dft", "known_error": "In our tests on 11 semiconductors with no atom heavier than tellurium, r²SCAN's split-off energies were typically 5% under the measured ones (in Carrier and Wei, arXiv:cond-mat/0403409), while its gaps are usually too narrow, and its spin splittings have had only one test against measurement (Sakano et al., arXiv:1205.3005)."}, "notes": ["The bands, and so the gap, were made self-consistent with spin–orbit coupling, with no atom moved.", "The crystal has an inversion, which with time reversal keeps every level twofold, so no band's spins are split.", "The remaining notes are on the crystal's structure and ground state.", "The gap in r²SCAN+rVV10 is typically 20 to 30% too narrow, by our tests.", "With spin–orbit coupling a gap in r²SCAN+rVV10 is usually too narrow, so it needn't be nearer the real one than the gap without."], "values": {"r²SCAN_gap_without_the_coupling_eV": 3.38, "r²SCAN_gap_with_the_coupling_eV": 3.26, "valence_top_at": "Γ", "conduction_bottom_at": "Γ", "valence_spin_splitting_meV": 0, "valence_spin_splitting_coefficient_α_eV_Å": 0, "conduction_spin_splitting_meV": 0, "conduction_spin_splitting_coefficient_α_eV_Å": 0}, "structure": {"cell": {"a": 8.995, "b": 8.823, "c": 4.369, "beta": 90.46}, "sites": [["Cd", "2a", 0, 0, 0], ["N", "4i", 0.2521, 0, 0.0043], ["H", "4i", 0.2962, 0, 0.7906], ["H", "8j", 0.2059, 0.4075, 0.8849], ["I", "4h", 0, 0.2426, 0.5]], "relaxed_in": "r²SCAN+rVV10", "starting_structure": "a guess, made by putting other elements into another crystal's structure, and relaxing or resizing it with learned potentials"}, "ground_state": {"method": "r²SCAN+rVV10", "program": "dft", "energy_above_hull_meV_per_atom": 0, "magnetic_order": "none"}, "notes_on_the_results": {"notes": ["Without the coupling, neither edge is a threefold level that lies clear of the other bands, so no split-off energy is given."]}, "run_times": {"this_property": ["r²SCAN single point, 2 runs (11 atoms): 9 s (216 k-points) and 18 s (54 k-points) on 4 vCPUs.", "r²SCAN single point with band energies (11 atoms, 54 k-points, bands at 121 k-points): 6 s on 16 vCPUs (AMD EPYC).", "r²SCAN single point with band energies (11 atoms, 54 k-points, bands at 21 k-points): 25 s on 4 vCPUs (Intel Xeon).", "r²SCAN+SOC single point with band energies (11 atoms, 54 k-points, with a search for the band edges over many further k-points): 8 s on 16 vCPUs (AMD EPYC).", "Together these used 7.2 vCPU-minutes."]}}